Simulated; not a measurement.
{"material": "amorphous In₇₈Ge₂₂ oxide", "family": "amorphous oxide semiconductors", "design": {"base": "In", "second": "Ge", "second_percent": 22, "third": null, "third_percent": 0, "fourth": null, "fourth_percent": 0}, "nominal_atomic_percent": {"Ge": 8.43, "In": 29.89, "O": 61.69}, "method": "One cell of this glass, which learned potentials quenched from the melt and DFT then relaxed. One cell's values scatter about the glass's. Springs kept the hot anions from pairing. So fast a quench leaves more disorder than a real glass has, and the composition may really crystallise or unmix. VASP then calculated the cells in r²SCAN+rVV10 at one k-point, without spin. A cell counts as relaxed if no force is over 0.15 eV/Å. A learned potential proposes how the ions follow a strain or a field, and directions in which it slides are pinned. That can leave one cell's modulus a fifth too high. The moduli are Voigt's averages, an upper bound. Neighbours are counted within 1.32 times the cation's usual distance to its three nearest anions, and their means are over the cations. The mean bond length averages each kind of bond's median. The formation energy is from the elements' crystals and molecules, whose runs had their own cutoff and k-meshes, with no correction. The electrons' responses are plain r²SCAN's. ε∞ is from our DFT code, by perturbation theory on a 3×3×3 mesh, with the cells as VASP had relaxed them. The ions' part of κ is VASP's, with Born charges from a finite field at one k-point. The spectrum is VASP's, of independent electrons on a 3×3×3 mesh, with the empty bands raised by HSE06's shift. Tauc's line is fitted where α is 30,000 to 200,000 per cm, and no gap is given where it ends well below the cells' lowest transitions. The index is at 633 nm, from our DFT code's ε∞, with that spectrum's dispersion.", "check_against_measurements": {"summary": "Against measurements on dense films and bulk glasses of oxides and oxynitrides, this method's mean error, and its root-mean-square error in a change, were: density 1% low and 5% (45 cases); Young's modulus 18% low and 21% (29 cases); index 1% high and 3% (34 cases); dielectric constant κ 3% low and 37% (76 cases); Tauc gap 13% low and 23% (31 cases, and 1 with no value). Over amorphous materials of all sorts, they were 1% high and 2% for 50 bond lengths, and 1% high and 13% for 53 coordination numbers. No formation energy or thermal conductivity was compared. Those cases had ε∞ from VASP's finite field at one k-point, so the index and κ with our DFT code's ε∞ haven't been compared with measurements.", "properties": {"density": {"bar": "met", "least_change_taken_as_resolved": "12%"}, "Young's modulus": {"bar": "missed, with an error in a change of 21% (23% among films), against a bar of 11% and 64% for predicting no change", "least_change_taken_as_resolved": "26%"}, "refractive index": {"bar": "missed, with an error in a change of 4.1% among films, against a bar of 3.5% and 19% for predicting no change", "least_change_taken_as_resolved": "7%"}, "dielectric constant κ": {"bar": "missed, with an error in a change of 37% (45% among films), against a bar of 15% and 90% for predicting no change", "least_change_taken_as_resolved": "57%"}, "mean bond length": {"bar": "missed, with an error in a change of 2.7% among films, against a bar of 2% and 22% for predicting no change", "least_change_taken_as_resolved": "4%"}, "mean coordination number": {"bar": "missed, with an error in a change of 13% (15% among films), against a bar of 10% and 69% for predicting no change", "least_change_taken_as_resolved": "17%"}}}, "atoms_in_the_cell": {"Ge": 9, "In": 30, "O": 63}, "density_g_per_cm3": 6.245, "youngs_modulus_gpa": 92.784, "mean_coordination": 5.179, "mean_bond_length_angstrom": 2.067, "formation_energy_ev_per_atom": -1.787, "static_dielectric_constant": 14.116, "refractive_index": 2.09, "bulk_modulus_gpa": 96.369, "shear_modulus_gpa": 34.633, "electronic_dielectric_constant": 4.132, "hse06_gap_between_levels_at_gamma_ev": 2.164, "failures": [], "structure_from_the_learned_potential": {"cubic_cell_side_angstrom": 11.097, "positions_angstrom": {"Ge": [[0.531, 6.233, 8.233], [7.62, 7.066, 8.969], [6.253, 7.354, 5.955], [1.552, 0.669, 3.407], [7.527, 8.471, 0.897], [10.154, 2.912, 6.446], [0.352, 0.791, 8.034], [7.419, 10.855, 2.875], [0.127, 6.396, 1.621]], "In": [[4.308, 10.747, 1.924], [8.864, 10.455, 5.78], [9.662, 2.03, 2.987], [4.976, 4.813, 7.667], [3.237, 10.871, 8.171], [6.319, 2.662, 2.153], [1.951, 3.662, 2.192], [1.928, 8.442, 10.581], [4.62, 4.925, 4.475], [9.415, 7.307, 6.32], [0.872, 5.518, 4.804], [3.145, 5.07, 10.239], [4.368, 10.316, 5.214], [10.146, 9.252, 9.495], [7.778, 3.56, 8.924], [10.903, 3.683, 10.092], [3.037, 7.761, 2.525], [4.894, 8.824, 10.399], [5.999, 2.14, 5.971], [8.227, 4.749, 4.363], [5.293, 5.805, 1.219], [8.775, 1.133, 10.879], [8.372, 5.023, 0.748], [4.745, 1.79, 10.257], [1.132, 9.01, 5.08], [10.355, 9.653, 1.806], [1.196, 0.856, 0.113], [2.41, 2.619, 5.812], [6.906, 0.03, 8.451], [3.325, 7.659, 7.154]], "O": [[6.703, 6.015, 4.805], [0.517, 9.878, 0.055], [8.708, 0.357, 3.968], [6.44, 4.171, 0.798], [6.101, 9.55, 1.029], [1.069, 2.947, 0.471], [10.543, 7.717, 2.479], [10.242, 0.722, 1.314], [3.383, 9.177, 0.838], [10.381, 9.118, 5.946], [3.256, 8.861, 8.99], [4.521, 6.413, 3.006], [7.736, 8.401, 5.669], [10.325, 5.597, 0.332], [10.027, 5.873, 7.716], [1.714, 6.918, 0.984], [4.938, 1.474, 1.19], [0.464, 5.067, 2.731], [4.586, 6.328, 6.021], [2.745, 0.893, 4.663], [8.764, 10.864, 9.337], [4.261, 3.466, 6.157], [8.981, 3.219, 10.732], [0.552, 10.217, 8.347], [1.815, 7.314, 4.171], [3.54, 4.395, 1.082], [0.477, 7.599, 9.351], [3.51, 6.031, 8.424], [2.383, 0.747, 1.886], [9.119, 8.813, 0.215], [2.603, 4.162, 4.185], [10.414, 1.108, 6.599], [8.201, 9.343, 2.492], [4.491, 3.644, 9.395], [5.851, 0.007, 3.613], [6.853, 8.124, 10.143], [7.447, 0.605, 6.572], [7.294, 6.792, 1.422], [8.531, 3.748, 2.538], [1.92, 1.389, 7.478], [9.674, 3.27, 8.07], [6.582, 6.602, 7.616], [6.726, 3.706, 7.177], [6.102, 3.303, 4.117], [0.516, 10.35, 3.542], [11.001, 1.525, 9.582], [4.711, 0.616, 6.729], [3.508, 9.578, 3.493], [9.875, 5.898, 4.888], [5.177, 10.713, 9.384], [1.205, 4.895, 9.2], [6.891, 1.792, 9.7], [0.598, 3.7, 6.071], [7.663, 1.092, 1.704], [4.295, 6.83, 10.883], [7.833, 5.518, 9.747], [2.917, 0.754, 10.027], [8.786, 8.164, 8.273], [9.075, 2.959, 5.084], [1.34, 6.731, 6.718], [5.201, 8.739, 6.368], [0.605, 2.169, 3.45], [2.651, 9.559, 6.377]]}}, "structure_relaxed_by_dft": {"cubic_cell_side_angstrom": 11.073, "positions_angstrom": {"Ge": [[0.508, 6.212, 8.207], [7.612, 7.052, 8.953], [6.225, 7.36, 5.941], [1.558, 0.663, 3.414], [7.514, 8.441, 0.913], [10.132, 2.911, 6.435], [0.353, 0.786, 8.013], [7.401, 10.82, 2.871], [0.132, 6.369, 1.613]], "In": [[4.298, 10.728, 1.919], [8.851, 10.439, 5.772], [9.656, 2.028, 2.989], [4.973, 4.821, 7.654], [3.23, 10.849, 8.16], [6.318, 2.653, 2.147], [1.958, 3.635, 2.189], [1.92, 8.413, 10.559], [4.61, 4.927, 4.462], [9.38, 7.288, 6.294], [0.864, 5.5, 4.786], [3.119, 5.062, 10.216], [4.359, 10.316, 5.206], [10.13, 9.236, 9.468], [7.749, 3.55, 8.915], [10.871, 3.669, 10.066], [3.036, 7.744, 2.515], [4.884, 8.805, 10.378], [5.994, 2.144, 5.959], [8.192, 4.732, 4.359], [5.286, 5.774, 1.204], [8.752, 1.115, 10.856], [8.359, 5.002, 0.752], [4.74, 1.801, 10.24], [1.13, 8.975, 5.074], [10.335, 9.638, 1.812], [1.195, 0.854, 0.112], [2.415, 2.626, 5.806], [6.884, 0.013, 8.419], [3.303, 7.656, 7.146]], "O": [[6.679, 6.006, 4.801], [0.52, 9.854, 0.057], [8.701, 0.354, 3.954], [6.431, 4.141, 0.764], [6.087, 9.535, 1.048], [1.066, 2.946, 0.467], [10.549, 7.705, 2.478], [10.231, 0.719, 1.32], [3.369, 9.16, 0.838], [10.36, 9.094, 5.937], [3.242, 8.842, 8.972], [4.524, 6.406, 2.99], [7.713, 8.399, 5.643], [10.3, 5.591, 0.312], [9.969, 5.848, 7.705], [1.725, 6.87, 0.966], [4.918, 1.48, 1.195], [0.453, 5.03, 2.719], [4.557, 6.349, 5.999], [2.773, 0.904, 4.651], [8.751, 10.84, 9.296], [4.263, 3.476, 6.149], [8.96, 3.199, 10.724], [0.575, 10.185, 8.32], [1.817, 7.286, 4.15], [3.54, 4.374, 1.074], [0.465, 7.578, 9.329], [3.475, 6.018, 8.398], [2.381, 0.752, 1.884], [9.102, 8.807, 0.217], [2.606, 4.153, 4.171], [10.399, 1.1, 6.568], [8.185, 9.298, 2.505], [4.486, 3.649, 9.371], [5.837, 0.027, 3.623], [6.841, 8.1, 10.141], [7.439, 0.619, 6.554], [7.284, 6.758, 1.439], [8.509, 3.734, 2.531], [1.92, 1.394, 7.459], [9.645, 3.252, 8.064], [6.553, 6.6, 7.608], [6.731, 3.719, 7.148], [6.101, 3.305, 4.106], [0.515, 10.323, 3.545], [10.971, 1.513, 9.565], [4.704, 0.634, 6.732], [3.496, 9.56, 3.489], [9.845, 5.88, 4.863], [5.167, 10.675, 9.37], [1.194, 4.871, 9.168], [6.866, 1.775, 9.667], [0.602, 3.707, 6.076], [7.638, 1.063, 1.678], [4.291, 6.815, 10.852], [7.819, 5.505, 9.736], [2.917, 0.765, 10.01], [8.764, 8.164, 8.243], [9.055, 2.95, 5.066], [1.315, 6.725, 6.692], [5.196, 8.762, 6.377], [0.616, 2.169, 3.47], [2.644, 9.553, 6.359]]}}, "run_times": ["r²SCAN response to a field in our DFT code, 4 runs (99 to 102 atoms): 27 to 30 s each on one H100."]}